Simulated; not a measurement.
{"formula": "Ca2Ni7", "space_group": "R-3m", "property": "Bader charges", "method": {"name": "r²SCAN, with Bader's analysis of the density", "program": "our DFT code", "known_error": "In our tests on over 100 crystals, our DFT code's and VASP's mean charges of an element differed by 0.01 e in the median, and by about 0.3 e at most, in perchlorates, where our DFT code's match a calculation with all the electrons."}, "notes": ["Sites are numbered by element in the order of the structure's list, and are given only where an element's atoms differ by 0.05 e or more.", "A Bader charge is not an oxidation state: in a salt it's usually smaller, and in an alloy it also counts how the atoms share the space.", "Our own script averages the atoms' charges, and gives any maximum of the density on a bond between two like atoms of a non-metal or metalloid to those atoms.", "Electrons between the atoms, as in an electride, count as an atom's unless the density has a maximum there.", "The remaining notes are on the crystal's structure and ground state.", "r²SCAN can give a metal moments that are too large, or that the real one lacks, and can choose the wrong order."], "values": {"mean_charges_e": {"Ca": 1.31, "Ni": -0.37}, "charges_of_unlike_sites_e": {"Ca1": 1.26, "Ca2": 1.35, "Ni1": -0.58, "Ni2": -0.24, "Ni3": -0.27, "Ni4": -0.31, "Ni5": -0.45}, "mean_basin_volumes_Å3": {"Ca": 12.3, "Ni": 14.4}}, "structure": {"cell": {"a": 4.935, "c": 35.652}, "sites": [["Ca", "6c", 0, 0, 0.352], ["Ca", "6c", 0, 0, 0.4488], ["Ni", "3a", 0, 0, 0], ["Ni", "6c", 0, 0, 0.1122], ["Ni", "6c", 0, 0, 0.2217], ["Ni", "9d", 0.5, 0, 0.5], ["Ni", "18h", 0.1659, 0.8341, 0.9419]], "relaxed_in": "r²SCAN", "starting_structure": "a calculated one from the Materials Project"}, "ground_state": {"method": "r²SCAN", "program": "our DFT code", "energy_above_hull_meV_per_atom": 0, "magnetic_order": "ferromagnetic"}, "run_times": {"this_property": ["Our DFT code, r²SCAN single point with Bader charges (18 atoms, 432 k-points, spin-polarised): 58 s on 16 vCPUs (AMD EPYC)."]}}